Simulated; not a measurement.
{"formula": "BiGaCrO6", "space_group": "P4_2nm", "property": "Bader charges", "method": {"name": "r²SCAN, with Bader's analysis of the density", "program": "our DFT code", "known_error": "In our tests on over 100 crystals, our DFT code's and VASP's mean charges of an element differed by 0.01 e in the median, and by about 0.3 e at most, in perchlorates, where our DFT code's match a calculation with all the electrons."}, "notes": ["A Bader charge is not an oxidation state: in a salt it's usually smaller, and in an alloy it also counts how the atoms share the space.", "Our own script averages the atoms' charges, and gives any maximum of the density on a bond between two like atoms of a non-metal or metalloid to those atoms.", "The values leave out spin–orbit coupling.", "The remaining notes are on the crystal's structure and ground state.", "r²SCAN can choose the wrong magnetic order, or give one to a crystal that really has none."], "caution": "The crystal's structure or ground state is in some doubt; see the notes after the results.", "values": {"mean_charges_e": {"Bi": 2.63, "Ga": 2.05, "Cr": 2.12, "O": -1.13}, "mean_basin_volumes_Å3": {"Bi": 12.5, "Ga": 7.0, "Cr": 6.8, "O": 12.0}}, "structure": {"cell": {"a": 4.605, "c": 9.289}, "sites": [["Bi", "2a", 0, 0, 0], ["Ga", "2a", 0, 0, 0.3336], ["Cr", "2a", 0, 0, 0.668], ["O", "4c", 0.1806, 0.1806, 0.5037], ["O", "4c", 0.1982, 0.1982, 0.8202], ["O", "4c", 0.209, 0.209, 0.1752]], "relaxed_in": "r²SCAN", "starting_structure": "a calculated one from the Alexandria database"}, "ground_state": {"method": "r²SCAN", "program": "our DFT code", "energy_above_hull_meV_per_atom": 157, "magnetic_order": "antiferromagnetic"}, "notes_on_the_results": {"notes": ["The remaining notes are on the crystal's structure and ground state.", "The ground state's band edges weren't searched for again with spin–orbit coupling, so its gap with that may be too wide.", "Without a U, the gap in r²SCAN of a compound with moments on an open d shell can be several times too narrow."]}, "run_times": {"this_property": ["Our DFT code, r²SCAN single point with Bader charges (36 atoms, 100 k-points, spin-polarised): 63 s on 16 vCPUs (AMD EPYC)."]}}